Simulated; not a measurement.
{"material": "amorphous As₁₈Ge₁₄Se₆₈", "family": "selector and phase-change alloys", "design": {"base": "Se", "second": "Ge", "second_percent": 14, "third": "As", "third_percent": 18, "fourth": null, "fourth_percent": 0}, "nominal_atomic_percent": {"As": 18.0, "Ge": 14.0, "Se": 68.0}, "method": "A learned potential (a NEP) cooled 6 melts of about 100 atoms (starting temperature 1200 K) at 0.7 K/ps, under 0.3 GPa, and another, PET-MAD, annealed them. r²SCAN+rVV10 then relaxed each glass's atoms and volume at 0 K. The melts were cooled under a load, which was chosen to bring six trial glasses near their measured densities. So fast a quench leaves more disorder than a real glass has, and the composition may really crystallise or unmix. VASP then calculated the cells in r²SCAN+rVV10 at one k-point, without spin. A cell counts as relaxed if no force is over 0.15 eV/Å. A learned potential proposes how the ions follow a strain or a field, and directions in which it slides are pinned. That can leave one cell's modulus a fifth too high. The moduli are Voigt's averages, an upper bound. Neighbours are counted within 0.4 Å of the sum of their covalent radii but not across four-membered rings, and their means are over the atoms. The mean bond length averages each kind of bond's median. The formation energy is from the elements' crystals and molecules, whose runs had their own cutoff and k-meshes, with no correction. The electrons' responses are plain r²SCAN's. The spectrum is of independent electrons on a finer mesh, with the empty bands raised by HSE06's shift. Tauc's line is fitted where α is 100,000 to 400,000 per cm. The index is at 1550 nm, from that spectrum alone. The index leaves out the defects' absorption, below the Tauc gap or under 0.25 eV in r²SCAN. A nearly gapless cell's index can be a fifth from the others'.", "check_against_measurements": {"summary": "Against measurements on chalcogenide films and glasses, this method's mean error, and its root-mean-square error in a change, were: density 3% low and 4% (32 cases, and 1 with no value); Young's modulus 14% low and 20% (32 cases); index 7% high and 11% (18 cases); dielectric constant κ 4% high and 24% (8 cases, and 2 with no value); Tauc gap 22% low and 29% (27 cases). Over amorphous materials of all sorts, they were 1% high and 2% for 50 bond lengths, and 1% high and 13% for 53 coordination numbers. Between like materials the Tauc gap did no better than predicting no change. There were too few cases to judge dielectric constant κ. No formation energy or thermal conductivity was compared.", "properties": {"density": {"bar": "met", "least_change_taken_as_resolved": "10%"}, "Young's modulus": {"bar": "missed, with an error in a change of 20%, against a bar of 13% and 44% for predicting no change", "least_change_taken_as_resolved": "22%"}, "refractive index": {"bar": "missed, with an error in a change of 11%, against a bar of 3.5% and 22% for predicting no change", "least_change_taken_as_resolved": "13%"}, "mean bond length": {"bar": "missed, with an error in a change of 2.7% among films, against a bar of 2% and 22% for predicting no change", "least_change_taken_as_resolved": "4%"}, "mean coordination number": {"bar": "missed, with an error in a change of 13% (15% among films), against a bar of 10% and 69% for predicting no change", "least_change_taken_as_resolved": "17%"}}, "failed": {"Tauc gap, between like materials": "an error in a change of 29%, against a bar of 9% and 24% for predicting no change"}}, "remarks": ["Tauc's line is fitted to the cells' mean r²SCAN spectrum of independent electrons, raised by that much, where α is 100,000 to 400,000 cm⁻¹."], "density_g_per_cm3": {"mean": 4.219, "standard_error": 0.006, "cells": 6}, "youngs_modulus_gpa": {"mean": 13.313, "standard_error": 0.399, "cells": 6}, "refractive_index": {"mean": 2.563, "standard_error": 0.005, "cells": 4}, "static_dielectric_constant": {"mean": 8.595, "standard_error": 0.146, "cells": 4}, "tauc_gap_ev": {"mean": 1.795, "standard_error": 0.04, "cells": 4}, "mean_coordination": {"mean": 2.46, "standard_error": 0.0, "cells": 6}, "mean_bond_length_angstrom": {"mean": 2.398, "standard_error": 0.0, "cells": 6}, "formation_energy_ev_per_atom": {"mean": -0.099, "standard_error": 0.001, "cells": 6}, "reuss_lower_bound_on_youngs_modulus_gpa": 11.513, "neighbours": {"As": {"As": {"number": 0.056, "median_distance_angstrom": 2.524}, "Se": {"number": 2.944, "median_distance_angstrom": 2.427}}, "Ge": {"Se": {"number": 3.988, "median_distance_angstrom": 2.379}}, "Se": {"As": {"number": 0.779, "median_distance_angstrom": 2.427}, "Ge": {"number": 0.821, "median_distance_angstrom": 2.379}, "Se": {"number": 0.397, "median_distance_angstrom": 2.36}}}, "spectrum": {"note": "Near and below the gap it includes the defect states that so fast a quench leaves.", "photon_energy_ev": [0.8, 1.3, 1.8, 2.3, 2.8, 3.3, 3.8, 4.3, 4.8], "epsilon_2": [0.0, 0.0, 0.145, 1.342, 4.022, 6.052, 7.09, 7.563, 7.532]}, "notes_on_the_results": {"remarks": ["HSE06's highest filled and lowest empty levels at Γ, which may be a defect's, lie 2.00, 1.70, 1.60, 1.72 eV apart in the cells. It puts the six levels on each side of the gap 0.58 eV further apart, on average, than r²SCAN does.", "The cells' own indices are 2.554, 2.565, 2.575, 2.556, and those cells' mean density is 4.216 g/cm³."]}, "run_times": ["melt and quench on a learned NEP in LAMMPS, and an anneal on PET-MAD-S 1.6, 6 runs (100 atoms): 838 to 1,051 s each on 4 vCPUs (AMD EPYC).", "r²SCAN+rVV10 relaxation in VASP, 6 runs (100 atoms): 551 to 1,561 s each on 16 vCPUs (AMD EPYC, Intel Xeon).", "r²SCAN response to a field in VASP, 4 runs (100 atoms): 1,511 to 2,165 s each on 16 vCPUs (AMD EPYC).", "r²SCAN+rVV10 force constants in VASP, 4 runs (100 atoms): 372 to 551 s each on 16 vCPUs (AMD EPYC, Intel Xeon).", "r²SCAN+rVV10 elastic constants in VASP, 6 runs (100 atoms): 614 to 1,094 s each on 16 vCPUs (AMD EPYC, Intel Xeon).", "HSE06 levels in VASP, 4 runs (100 atoms): 147 to 269 s each on 16 vCPUs (AMD EPYC).", "r²SCAN optical spectrum in VASP, 4 runs (100 atoms): 483 to 781 s each on 16 vCPUs (AMD EPYC, Intel Xeon)."]}